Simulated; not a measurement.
{"formula": "LaPd4Sb", "space_group": "Cmmm", "property": "surface energy and work function", "of": {"face": "(0 1 0)", "terminations": ["LaSb, with Pd at 1.51 Å beneath it as cut", "Pd, with 2 Pd at 0.76 Å beneath it as cut"]}, "method": {"name": "r²SCAN on a slab", "program": "dft", "known_error": "In our r²SCAN tests, work functions were 0.2 eV too low on average and up to 0.7 (37 faces of 16 crystals), and five elements' mean surface energies within 21% of measurement; compounds' are untested."}, "notes": ["The surface stress is rough: in our test on one face of a metal, it went from 0.8 to 1.9 N/m with the mesh and the thickness.", "The cut breaks 27.1 La–Pd (3.03 to 3.52 Å), 15.5 Pd–Sb (2.66 to 2.75 Å) and 3.9 Pd–Pd (3.01 Å) bonds per nm², for the two new faces together.", "The slab's two sides differ, so its energy and stress are their means, and any pair of numbers is in the order of the terminations.", "The slab is bare and stoichiometric. A learned potential (PET-OMat) chose its cut and starting positions, from which r²SCAN relaxed it, with its middle held. A reconstruction may have been missed, and no other thickness was tried.", "The values leave out spin–orbit coupling."], "values": {"mean_surface_energy_J_per_m2": 1.1, "work_function_eV": [3.32, 5.03], "mean_tensile_surface_stress_averaged_over_directions_N_per_m": 1.1, "outer_atoms_move_out_from_slab_middle_A": [{"La": -0.31, "Sb": 0.12}, {"Pd": -0.32}]}, "structure": {"cell": {"a": 5.596, "b": 9.062, "c": 4.61}, "sites": [["La", "2a", 0, 0, 0], ["Pd", "4f", 0.25, 0.25, 0.5], ["Pd", "4i", 0, 0.3338, 0], ["Sb", "2c", 0.5, 0, 0.5]], "relaxed_in": "r²SCAN", "starting_structure": "a guess, made by putting other elements into another crystal's structure, and relaxing or resizing it with learned potentials", "slab": {"atoms": 18, "thickness_A": 13.6, "surface_cell": {"a": 4.61, "b": 5.6, "gamma": 90.0}}}, "ground_state": {"method": "r²SCAN", "program": "dft", "energy_above_hull_meV_per_atom": 0, "magnetic_order": "none"}, "notes_on_the_results": {"notes": ["Another cut of this face gives 1.13 J/m²."]}, "run_times": {"this_property": ["The learned potential PET-OMat, first guess at the structure, which DFT may not use (6 atoms): 6 s on 4 vCPUs (Intel Xeon).", "The learned potential PET-OMat, screening and relaxations of candidate slabs, 4 runs (at most 112 atoms): from 39 s (1 face) to 3.8 min (12 faces) on 16 vCPUs, summing to 6.0 min.", "r²SCAN relaxation in a fixed cell, 6 runs (cell with vacuum): from 20 s (18 atoms, 49 k-points, 4 steps) to 2.3 min (36 atoms, 25 k-points, 6 steps) on 16 vCPUs, summing to 6.2 min.", "r²SCAN single point, 11 runs: from 10 s (6 atoms, 1,848 k-points) to 1.7 min (36 atoms, 66 k-points, cell with vacuum) on 16 vCPUs, summing to 9.6 min.", "Together these used 5.8 vCPU-hours.", "These runs were for 6 cuts of its faces together."]}}